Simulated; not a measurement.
{"property": "core-level binding energies and their shifts (XPS)", "surface": "bare amorphous InGaZnO₄", "species": "HF (hydrogen fluoride), after a reaction on the surface. It is split into F (bonded to the surface's In and Zn) and H (bonded to the surface's O). Within the adsorbate 1 F–H bond opened. Within the slab 1 In–O bond formed.", "structure_from": "r²SCAN+rVV10 in our DFT code relaxed it, after a search with a learned potential. That search was for the whole adsorbate and met this product on the way, so other products may lie lower, and the barrier to it wasn't calculated. In that functional it lies at -1.96 eV from the clean slab and the free adsorbate.", "series": ["Core levels of the products of the adsorption of the hydrides of C, N, O and F on bare amorphous InGaZnO₄, changing the element", "Core levels of the products of the adsorption of the hydrogen halides on bare amorphous InGaZnO₄, changing the halogen", "Core levels of the products of the adsorption of fluorinating gases on bare amorphous InGaZnO₄, changing the gas"], "slab": "The slab was cut from a glass that the learned potential PET-MAD-S 1.6 quenched from the melt, and that r²SCAN+rVV10 relaxed to zero stress. Its lower part is held, and carries three split water molecules. That potential placed the water, and annealed the slab, and r²SCAN+rVV10 then chose among several forms. Here its cell has 51 O, 12 Zn, 12 In, 12 Ga, 7 H and F in all, on 1.16 nm², which makes 0.86 of the added species per nm². This is one patch of 1.2 nm² of one glass, whose sites differ from each other and from other patches'.", "definition": "A binding energy is the energy that takes one electron out of that atom's core shell, with the other electrons relaxed and the nuclei held, as in the main line of an X-ray photoelectron spectrum (XPS). It counts from the clean face's vacuum level, with the substrate's own lines held where they are on the clean face, as spectra are aligned in practice. A measured spectrum counts from the sample's Fermi level, and so lies several eV lower, so it's the distances between the lines here, the substrate's included, that compare with one. A shift is this line less the other, so that a positive one is a higher binding energy. Its initial-state part is the change in the depth of the shell's Kohn–Sham level without a hole, and its final-state part is the rest, which is negative where the hole is better screened. Satellites, multiplets and vibrations are left out.", "method": "Plane-wave PAW DFT in VASP 6.6.1, in r²SCAN, HSE06 and PBEsol, all on that one structure, with a cutoff of 450 eV, real-space projectors, Gaussian smearing of 0.05 eV, the Γ point, and the Coulomb kernel cut off across the vacuum. The PAW files are O, Zn, In_d, Ga_d, H and F. Each energy is the difference of two self-consistent total energies, with and without the hole (ΔSCF). The hole is spherical and has no spin, and the rest of the core is frozen. The runs have no spin. The electron leaves the slab. Our own classical correction turns the thin slab, with a hole in every cell, into a thick solid with one hole. It treats the hole as a charge in a layered dielectric (after Komsa and Pasquarello, Phys. Rev. Lett. 110, 095505, 2013), whose permittivity is the slab's own answer to a field in r²SCAN. With a hole the bands' fillings are held, with few or no empty bands, so VASP's warnings of too few bands and of their order are expected. The energy is minimised until a step gains under 3 meV, or for at most 16 steps (twice, if those still gain over 30), in PBEsol from the ground state's orbitals, and then in each other functional from the last one's. That aims at the state which grows out of the ground state, though where the hole pulls an empty level down, electrons can drift into it. Charges are Bader's, from critic2, and count the hole's own. They're only a rough guide to a shift, since a hole makes its atom's basin swell, and the border between two atoms of one element moves easily. So a species' gain of Bader electrons overstates what the hole draws from the slab, most of all where its atom is bonded to the surface. A bond here is a distance within about 0.4 Å of the sum of two covalent radii.", "scale": "The calculation gives only differences, so each functional is made to match one measured line of each element, which no shift depends on: F 1s at 694.31 eV in HF gas (as given by Beach, 1985); In 3d5/2 at 443.9 eV from the Fermi level in indium (as given by the X-Ray Data Booklet), with HSE06 made to match r²SCAN on InMe3 gas instead; Zn 2p3/2 at 1021.8 eV from the Fermi level in zinc (as given by the X-Ray Data Booklet), with HSE06 made to match r²SCAN on ZnMe2 gas instead; O 1s at 539.9 eV in H2O gas (as given by Ozaki et al., 2016); Ga 2p3/2 at 1116.4 eV from the Fermi level in gallium (as given by the X-Ray Data Booklet), with HSE06 made to match r²SCAN on GaMe3 gas instead. ", "known_errors": "Our lab check was on OH, water and small molecules on oxides, half of them on TiO₂. r²SCAN missed 14 measured shifts between two lines of one element in one sample by 0.30 eV on average, or 11% of their mean size (HSE06 by 0.31 eV and PBEsol by 0.29 eV), and by 1.1 at most, and had the right sign in 14 of the 14 of 0.2 eV or more. It missed 4 distances between lines of unlike elements by 0.34 eV on average, or 0.16% (HSE06 by 0.26 eV and PBEsol by 0.53 eV), and by 0.5 at most. That met our own marks. It had no case like this one, with such a species on this sort of substrate, so these values' errors may be larger. The scale of In, Zn and Ga is set in a metallic crystal, and carries over to other materials less well. On such scales r²SCAN's binding energies of gases were off from measurements by -0.1 to +0.1 eV for Sn, -1.2 to -0.3 eV for Ti, -1.1 to -0.3 eV for Cr, +0.3 to +0.4 eV for Fe and +0.2 to +0.9 eV for Co (at most 0.3%), and no other element was tested. A distance between such a line and another element's has that error too, and shifts between like compounds should be surer. On the molecules by which we chose the PAW files, r²SCAN's shifts differed on average from those of all-electron PySCF, whose whole core relaxes, by 0.03 eV for F (3%; 8 molecules; 0.01 eV in the final-state part alone), 0.04 eV for In (2%; 3 molecules; 0.08 eV in the final-state part alone), 0.14 eV for Zn (6%; 3 molecules; 0.29 eV in the final-state part alone), 0.03 eV for O (2%; 8 molecules; 0.05 eV in the final-state part alone) and 0.04 eV for Ga (2%; 4 molecules; 0.29 eV in the final-state part alone). In tests on a few insulators and semiconductors, a line moved by 0.03 eV on average and 0.16 at most with the holes twice as far apart, at the same coverage (21 holes, in PBEsol); by 0.03 eV on average and 0.10 at most with a thicker slab (9 holes, in PBEsol); by 0.01 eV on average and 0.08 at most with a finer k-mesh (15 holes, in PBEsol); by 0.03 eV on average and 0.13 at most with a cutoff of 600 eV and exact projectors (9 holes, in r²SCAN). Between our thin slabs of one compound, the distance of the substrate's own lines from each other varies by up to about 0.4 eV (0.7 in SrTiO₃). No shift of a surface species from a free molecule was checked against measurements, and such a one also has the error of the face's vacuum level. The lines are for this coverage, and include the field of the species in the other cells. In three PBEsol tests outside metals, a quarter of the coverage moved a line by 0.14 to 0.37 eV, or 14 to 27% of the species' change to the vacuum level. A line also depends on its structure: bonds 0.02 Å shorter moved one molecule's Hf 4f by 0.22 eV.", "not_calculated": "The lines of 1 further sort of atom in or beside the species.", "substrate": {"about": "Its own lines are of a hole on one atom near the clean slab's middle, which is only 5 Å under its outermost atoms, moved by their initial-state shifts to the mean of that element's atoms there.", "binding_energy_eV": {"In 3d5/2": {"r²SCAN": 450.38, "HSE06": 450.5, "PBEsol": 450.19}, "Ga 2p3/2": {"r²SCAN": 1123.01, "HSE06": 1123.15, "PBEsol": 1122.76}, "Zn 2p3/2": {"r²SCAN": 1027.16, "HSE06": 1027.3, "PBEsol": 1027.0}, "O 1s": {"r²SCAN": 536.04, "HSE06": 536.05, "PBEsol": 536.09}}, "standard_deviation_of_those_atoms'_levels_in_r²SCAN_eV": {"In": 0.25, "Ga": 0.2, "Zn": 0.23, "O": 0.27}, "electronic_permittivity_in_the_slab's_middle_in_r²SCAN": 4.2, "change_of_the_vacuum_level_from_the_clean_face's_in_r²SCAN_eV": -0.82}, "lines": [{"line": "F 1s", "atom": "F1", "which_is": "F, bonded to Zn and In of the surface", "atoms_like_it_with_itself": 1, "bond_lengths_ang": {"surface Zn": [2.06], "surface In": [2.13]}, "height_over_the_clean_face's_outermost_heavy_atom_ang": -2.3, "binding_energy_eV": {"r²SCAN": 690.76, "HSE06": 690.72, "PBEsol": 690.61}, "shifts": [{"from": "free HF's F bonded to H", "eV": {"r²SCAN": -3.55, "HSE06": -3.59, "PBEsol": -3.7}, "initial-state_part_in_r²SCAN_eV": 0.44, "final-state_part_in_r²SCAN_eV": -3.99}], "in_r²SCAN": {"bader_charge_without_and_with_the_hole_e": [-0.79, -0.07], "species'_gain_of_bader_electrons_with_the_hole": 0.27, "correction_for_the_hole's_images_already_included_eV": 2.45}}, {"line": "In 3d5/2", "atom": "In2", "which_is": "surface In bonded to 4 O, and to F of the species", "atoms_like_it_with_itself": 1, "bond_lengths_ang": {"O": [2.07, 2.1, 2.15, 2.34], "species F": [2.13]}, "height_over_the_clean_face's_outermost_heavy_atom_ang": -4.1, "binding_energy_eV": {"r²SCAN": 450.76, "HSE06": 450.91, "PBEsol": 450.53}, "shifts": [{"from": "the substrate's own line", "eV": {"r²SCAN": 0.38, "HSE06": 0.41, "PBEsol": 0.33}, "initial-state_part_in_r²SCAN_eV": 0.36, "final-state_part_in_r²SCAN_eV": 0.02}], "in_r²SCAN": {"bader_charge_without_and_with_the_hole_e": [1.97, 2.37], "correction_for_the_hole's_images_already_included_eV": 2.32}}, {"line": "Zn 2p3/2", "atom": "Zn3", "which_is": "surface Zn bonded to 3 O, and to F of the species", "atoms_like_it_with_itself": 1, "bond_lengths_ang": {"O": [1.87, 1.88, 2.09], "species F": [2.06]}, "height_over_the_clean_face's_outermost_heavy_atom_ang": -1.5, "binding_energy_eV": {"r²SCAN": 1027.96, "HSE06": 1028.11, "PBEsol": 1027.82}, "shifts": [{"from": "the substrate's own line", "eV": {"r²SCAN": 0.8, "HSE06": 0.81, "PBEsol": 0.82}, "initial-state_part_in_r²SCAN_eV": 0.55, "final-state_part_in_r²SCAN_eV": 0.25}], "in_r²SCAN": {"bader_charge_without_and_with_the_hole_e": [1.32, 1.92], "correction_for_the_hole's_images_already_included_eV": 2.5}}, {"line": "O 1s", "atom": "O4", "which_is": "surface O bonded to H, Ga and In", "atoms_like_it_with_itself": 1, "bond_lengths_ang": {"H": [0.96], "Ga": [1.91], "In": [2.13]}, "height_over_the_clean_face's_outermost_heavy_atom_ang": -0.1, "binding_energy_eV": {"r²SCAN": 538.76, "HSE06": 538.83, "PBEsol": 538.66}, "shifts": [{"from": "the substrate's own line", "eV": {"r²SCAN": 2.72, "HSE06": 2.78, "PBEsol": 2.58}, "initial-state_part_in_r²SCAN_eV": 1.45, "final-state_part_in_r²SCAN_eV": 1.27}], "in_r²SCAN": {"bader_charge_without_and_with_the_hole_e": [-1.27, -0.78], "correction_for_the_hole's_images_already_included_eV": 2.71}}, {"line": "O 1s", "atom": "O5", "which_is": "surface O bonded to Ga and 3 In", "atoms_like_it_with_itself": 1, "bond_lengths_ang": {"Ga": [1.86], "In": [2.19, 2.34, 2.37]}, "height_over_the_clean_face's_outermost_heavy_atom_ang": -2.9, "binding_energy_eV": {"r²SCAN": 536.44, "HSE06": 536.49, "PBEsol": 536.49}, "shifts": [{"from": "the substrate's own line", "eV": {"r²SCAN": 0.4, "HSE06": 0.44, "PBEsol": 0.41}, "initial-state_part_in_r²SCAN_eV": 0.5, "final-state_part_in_r²SCAN_eV": -0.1}], "in_r²SCAN": {"bader_charge_without_and_with_the_hole_e": [-1.25, -0.8], "correction_for_the_hole's_images_already_included_eV": 2.43}}], "agreement_of_the_functionals": {"shifts_whose_sign_they_agree_on": 5, "shifts_whose_sign_they_disagree_on": 0, "their_mean_span": "0.10 eV, or 6% of the shifts' mean size"}, "clean_face's_top_atoms'_binding_energies_in_r²SCAN_eV": ["Zn bonded to 3 O, 3.0 Å deep: 1027.48", "Zn bonded to 3 O, 1.9 Å deep: 1028.13", "O bonded to Ga and In, 0.0 Å deep: 535.19", "In bonded to 4 O, 1.1 Å deep: 450.23", "O bonded to 2 Ga and Zn, 3.1 Å deep: 536.43", "O bonded to Zn and 2 Ga, 0.9 Å deep: 537.14", "O bonded to Ga, Zn and In, 2.0 Å deep: 536.06", "O bonded to Ga, Zn and In, 2.1 Å deep: 536.50", "O bonded to 3 Ga, 2.8 Å deep: 535.98", "O bonded to 3 Ga, 1.5 Å deep: 537.15", "O bonded to 2 Ga, 0.4 Å deep: 535.70"], "structure": {"about": "In Å, with z along the outward normal. The atoms with lines are numbered, and the rest of the species and the slab's nearest atoms follow.", "cell_ang": [[10.829, 0.0, 0.0], [0.318, 10.751, 0.0], [0.0, 0.0, 22.0]], "atoms": ["F1 0.00 0.00 0.00", "In2 0.55 -0.91 -1.85", "Zn3 -0.84 1.72 0.76", "O4 -1.11 -2.19 2.15", "O5 -0.93 -2.21 -0.58", "H -0.75 -1.68 2.88", "Ga -1.79 -1.16 0.69", "O 0.86 2.51 0.73", "O -2.15 0.53 1.38", "O 0.42 -1.14 -3.90", "O -1.91 3.22 -0.23", "O 2.44 -1.75 -1.51", "In 0.20 -3.34 0.92", "O 1.48 1.01 -2.18", "In -1.94 -4.17 -1.45", "Zn 0.14 4.04 -0.08", "O -0.26 -3.93 -2.71", "O -0.59 -4.94 0.06", "O -2.18 -0.79 -2.87", "Zn 2.11 2.06 -0.65", "O -3.67 -2.93 -1.83", "O -3.70 -1.35 0.67", "O -3.25 -4.34 0.31", "Zn 2.62 0.83 -3.70", "In -1.19 -2.47 -4.19", "O 2.05 -2.83 1.32", "Ga -3.99 0.51 1.03", "Ga -2.37 2.94 -2.02", "Ga -4.36 -2.92 -0.09"]}, "run_times": ["the ground state of a slab in VASP, in PBEsol and then r²SCAN and then HSE06, with its answer to a field (95 atoms): 1,063 s on 16 vCPUs (Intel Xeon).", "a core hole of a slab in VASP, in PBEsol and then r²SCAN and then HSE06, 5 runs (95 atoms): 696 to 994 s each on 16 vCPUs (AMD EPYC, Intel Xeon)."]}